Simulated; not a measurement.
{"formula": "AgHg2AlTe4", "space_group": "I-42m", "property": "point defect", "of": {"defect": "Al vacancy"}, "method": {"name": "r²SCAN+rVV10 supercell at one k-point, searched from several starting structures in PBEsol, corrected for its size, and set against HSE06's band edges", "program": "VASP 6.6.1, with our DFT code for the band edges and the permittivity, and pydefect 0.10.1 for the correction", "known_error": "This sort of defect wasn't checked systematically, but donors' levels deeper than 0.1 eV were 0.4 eV from measured ones on average, and anion vacancies' 0.6 eV; formation energies were 0.5 eV off for Schottky and Frenkel pairs, nearly all in halides, and a like calculation of neutral oxygen vacancies was 0.8 eV off."}, "notes": ["Charges from +1 to −3 were calculated, in a supercell of 48 atoms whose images lie 11.9 Å apart. There, at one mean-value k-point, away from Γ, VASP relaxed 26 defect structures with PBEsol, and then, with r²SCAN+rVV10, the best at each charge that the defect held. A relaxation stops, often at its first step in the second functional, once it is predicted to gain under 4 meV more in the first or 8 meV in the second, and that gain is counted. One that runs out of steps may have up to 50 meV left. The size correction (after Kumagai and Oba) uses a static permittivity of 14.5 to 18.3 by axis.", "The remaining notes are on the crystal's structure and ground state.", "The ground state's two gaps alone don't show whether spin–orbit coupling has inverted the bands.", "r²SCAN+rVV10 puts Cu's and Ag's filled d levels too high, so such a compound's gap is typically 0.6 to 1.1 eV too narrow, and can close.", "With spin–orbit coupling a gap in r²SCAN+rVV10 is usually too narrow, unless the bands are inverted, so it needn't be nearer the real one than the gap without."], "caution": "Some of these results are doubtful; see the notes after them.", "structure": {"cell": {"a": 6.433, "c": 12.531}, "sites": [["Ag", "2a", 0, 0, 0], ["Hg", "4d", 0, 0.5, 0.25], ["Al", "2b", 0, 0, 0.5], ["Te", "8i", 0.2401, 0.2401, 0.3834]], "relaxed_in": "r²SCAN+rVV10", "starting_structure": "a calculated one from the Alexandria database"}, "values": {"host_band_gap_eV": 0.97, "stable_charges": [1, 0, -1, -2, -3], "transition_levels": [{"charges": "+1/0", "above_valence_band_eV": 0.18, "below_conduction_band_eV": 0.78}, {"charges": "0/-1", "above_valence_band_eV": 0.24, "below_conduction_band_eV": 0.73, "kind": "probably a shallow acceptor"}, {"charges": "-1/-2", "above_valence_band_eV": 0.38, "below_conduction_band_eV": 0.58}, {"charges": "-2/-3", "above_valence_band_eV": 0.81, "below_conduction_band_eV": 0.16}], "formation_energy_with_fermi_level_at_valence_band_top_eV": {"+1": 1.47, "0": 1.66, "-1": 1.89, "-2": 2.28, "-3": 3.09}, "formation_energy_with_fermi_level_in_mid_gap_eV": 1.31, "growth_for_these_energies": {"favours_the_defect": "most", "chemical_potentials_from_elements_at_0_K_eV": {"Al": -1.47}, "in_equilibrium_with": ["elemental Te", "solid AgAlTe₂ from the Materials Project", "solid Ag₂Te from the Materials Project"]}, "opposite_growth": {"chemical_potentials_from_elements_at_0_K_eV": {"Al": -0.97}, "in_equilibrium_with": ["solid HgTe from the Materials Project", "solid AgAlTe₂ from the Materials Project", "solid Ag₃Hg from the Materials Project", "solid HgAl₂Te₄ from the Materials Project"], "adds_to_formation_energy_eV": 0.5}, "unpaired_electrons": {"+1": 0, "0": 1, "-1": 0, "-2": 1, "-3": 0}, "capture_of_a_carrier": {"charge_before": -1, "captures": "electron", "zero_phonon_line_eV": 0.59, "relaxation_energy_eV": 1.16, "mean_phonon_energy_meV": 10, "huang_rhys_factor": 122.0, "classical_barrier_to_nonradiative_capture_eV": 0.07, "emission_peak_if_radiative_eV": null, "emission_width_at_300_K_eV": null}}, "ground_state": {"method": "r²SCAN+rVV10", "program": "our DFT code", "energy_above_hull_meV_per_atom": 2, "magnetic_order": "none"}, "notes_on_the_results": {"notes": ["Aligned by the mean electrostatic potential, HSE06's valence-band top lies 0.25 eV below r²SCAN+rVV10's, and its conduction-band bottom 0.19 eV above r²SCAN+rVV10's, whose gap is 0.53 eV with the supercell's settings. These values leave out spin–orbit coupling, which narrows the ground state's gap by 0.21 eV. Unless it is said below, a deep level stays put while those edges move, so its depth changes by that edge's shift.", "At a charge of 0 the hole has a wide orbital made of the band's own states, so that hole's energy is counted from the valence-band top, and moves with it from r²SCAN to HSE06.", "At a charge of −3, its 4 nearest Te (at first 2.63 Å away) move about 0.25 Å inwards. At a charge of −2, with one unpaired electron and 36% of the atoms' spin on two Te, its 4 nearest Te (at first 2.63 Å away) move about 0.25 Å inwards. At a charge of −1, its 4 nearest Te (at first 2.63 Å away) move by 0.2 to 0.7 Å inwards, and two Te have formed a bond of 2.85 Å. At a charge of 0, with one unpaired electron and 41% of the atoms' spin on two Te, its 4 nearest Te (at first 2.63 Å away) move by 0.2 to 0.6 Å inwards, and two Te have formed a bond of 2.85 Å. At a charge of +1, one Te atom nearby moves 2.4 Å, into the empty site, and then has 3 Te at 2.83 Å.", "These energies put the crystal 2 meV per atom above its competing phases of other formulas, which is within the functional's error, so it is taken as level with them, which narrows the chemical potentials' range or fixes them.", "At a charge of −1 the defect can capture an electron from the conduction-band bottom, which frees 0.59 eV. The atoms then move, by 18.2 amu^½ Å in mass-weighted distance, and give 1.16 eV to phonons, which is more than that, so it gives off no light. Of that relaxation, 0.04 eV is the correction for the cell's size, mostly for the ions' polarisation beyond it. The motion and its forces are only those within the cell. By the forces that set off that motion, the phonons' mean energy is 10 meV, and so the Huang–Rhys factor is 122. The two states' parabolas cross 0.07 eV up, which is the classical barrier to capture without light. Any error in HSE06's gap passes into these energies. Stiff modes rule the phonons' mean energy, so the Huang–Rhys factor is a lower bound. In our tests in GaN, this method's emission peaks were 0.15 to 0.9 eV too low.", "At a charge of −1 or above, the vacancy's holes can bond the anions around it in many ways. So further starting structures brought those anions together, or moved one towards the empty site. The most promising new structures, if any, were also relaxed in r²SCAN+rVV10, and count where it finds them clearly lower. A still lower one isn't ruled out. That near the conduction-band bottom, and at so high a charge, (−2/−3) may not lie in the gap at all, given the error of the correction for the cell's size.", "The level (0/−1) is probably shallow, since nearly all of its depth is the correction for the cell's size. The level (−2/−3) lies inside r²SCAN's own conduction band, and would leave the gap if it moved with that edge to HSE06's. The charges 0 and −1 are stable by 0.07 eV at most, which is within this method's error, so they may not all be stable. At a charge of +1 it has in effect become Te on Al's site beside a vacancy of Te. No barrier to that change was calculated, so a plain vacancy may persist, with other levels. Only the nearest neighbours are listed, so longer bonds may be left out."]}, "run_times": {"this_property": ["Our DFT code, r²SCAN single point, 2 runs (8 atoms): 5 s (32 k-points) and 15 s (147 k-points) on 4 vCPUs (AMD EPYC).", "Our DFT code, r²SCAN single point with band energies, 3 runs (8 atoms): from 11 s (75 k-points, bands at 4 k-points) to 24 s (5×5×5 k-mesh, bands at 61 k-points) on 4 vCPUs (AMD EPYC), summing to 50 s.", "Our DFT code, HSE06 single point with band energies (8 atoms, 75 k-points, bands at 2 k-points): 68 s on 16 vCPUs (AMD EPYC).", "Our DFT code, HSE06 single point (8 atoms, 75 k-points): 53 s on 16 vCPUs (AMD EPYC).", "Our DFT code, r²SCAN DFPT Γ-point phonons, permittivity and Born charges with their ground state (8 atoms, 147 k-points, further k-points of its own for the field's response): 84 s on 16 vCPUs (AMD EPYC).", "pydefect, finite-size charge corrections, 33 runs: 2 to 4 s each on 4 vCPUs, summing to 73 s.", "Its runs, timed or not, include those on the perfect crystal, and any on an element, but not those behind its hull of competing phases."]}}